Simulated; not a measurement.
{"formula": "CaAu6Ga", "space_group": "P4/mmm", "property": "electric field gradients and quadrupole couplings", "method": {"name": "r²SCAN", "program": "dft", "known_error": "These runs use's own PAW data, which differ from the ground state's."}, "notes": ["The gradients are for atoms at rest. Vzz is the tensor's principal value of largest size. A coupling is the size of eQVzz/h, for the isotope's tabulated quadrupole moment Q (Stone, IAEA, INDC(NDS)-0833, 2021). A site's number counts its element's sites in the structure's order.", "Spin–orbit coupling is left out, which can move the gradients at and beside Au. In our tests it moved some heavy elements' by next to nothing, and Bi's in Bi₂Se₃ by over half."], "caution": "Some of these results are doubtful; see the notes after them.", "structure": {"cell": {"a": 3.967, "c": 10.293}, "sites": [["Ca", "1a", 0, 0, 0], ["Au", "2h", 0.5, 0.5, 0.1285], ["Au", "4i", 0, 0.5, 0.3278], ["Ga", "1b", 0, 0, 0.5]], "relaxed_in": "r²SCAN", "starting_structure": "a calculated one from the Alexandria database"}, "values": {"sites": {"Ca": {"Vzz_1e21_V_per_m2": 2.82, "asymmetry": 0.0, "isotope": "43Ca", "quadrupole_coupling_size_MHz": 2.78, "highest_NQR_line_MHz": 0.596}, "Au1": {"Vzz_1e21_V_per_m2": -34.5, "asymmetry": 0.0, "Vzz_axis": "along c (towards a neighbouring Au)", "isotope": "197Au", "quadrupole_coupling_size_MHz": 457, "highest_NQR_line_MHz": 228}, "Au2": {"Vzz_1e21_V_per_m2": 10.5, "asymmetry": 0.69, "Vzz_axis": "along c", "isotope": "197Au", "quadrupole_coupling_size_MHz": 139, "highest_NQR_line_MHz": 75.0}, "Ga": {"Vzz_1e21_V_per_m2": -3.03, "asymmetry": 0.0, "isotope": "69Ga", "quadrupole_coupling_size_MHz": 12.5, "highest_NQR_line_MHz": 6.26}}}, "ground_state": {"method": "r²SCAN", "program": "dft", "energy_above_hull_meV_per_atom": 61, "magnetic_order": "none"}, "notes_on_the_results": {"notes": ["By Löwdin's projections in the DFT code, Au1's d orbitals hold 9.73 electrons, and dxy + dx²−y² − (dxz + dyz)/2 − dz² is +0.04, with z along the axis of Vzz; Au2's d orbitals hold 9.69 electrons, and dxy + dx²−y² − (dxz + dyz)/2 − dz² is −0.02, with z along the axis of Vzz. These counts move charge from anions to cations, so they compare only between sites with like neighbours, and to about 0.03 electron. A positive imbalance makes Vzz more positive, but uneven p orbitals, which aren't counted, often outweigh it.", "The gradient at Au1 and Au2 is less sure than the known error says. Those of linear gold(I) were 11 to 38% too small, and those of square-planar gold(III) up to 1.9 mm/s off, most of all where the measured one is near zero.", "At Ca and Ga, a coarser mesh of k-points may change the gradient by up to a quarter, or by 0.04 × 10²¹ V/m² where it is small."]}, "run_times": {"this_property": ["r²SCAN single point with electric field gradients (8 atoms, 2,420 k-points): 51 s on 4 vCPUs (Intel Xeon).", "r²SCAN single point with electric field gradients on a coarser k-mesh as a check (8 atoms, 1,152 k-points): 29 s on 4 vCPUs (Intel Xeon).", "r²SCAN single point (8 atoms, 588 k-points): 37 s on 4 vCPUs (Intel Xeon).", "Together these used 7.8 vCPU-minutes."]}}